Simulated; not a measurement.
{"formula": "La2RuCu", "space_group": "P2_1/m", "property": "plasma frequency and Fermi velocity", "method": {"name": "r²SCAN", "program": "The DFT code and BoltzTraP2 26.3.1", "known_error": "In our tests on 28 metals, its plasma frequencies missed the measured ones by 13% in the median and were mostly too high, most of all in the magnets Fe and FeSn, at 1.7 and 2.6 times the measured."}, "notes": ["BoltzTraP2 interpolated the bands from 2160 irreducible k-points. The sums over the Fermi surface are at 300 K, without spin–orbit coupling. The plasma frequency is Drude's, unscreened. All electrons are taken to have one mean free path λ, which isn't calculated. Correlations that make electrons heavier are left out."], "caution": "The crystal's structure or ground state is in some doubt; see the notes after the results.", "structure": {"cell": {"a": 6.143, "b": 4.125, "c": 8.073, "beta": 109.17}, "sites": [["La", "2e", 0.2257, 0.25, 0.4441], ["La", "2e", 0.2261, 0.25, 0.9171], ["Ru", "2e", 0.6607, 0.25, 0.2832], ["Cu", "2e", 0.6397, 0.25, 0.7867]], "relaxed_in": "r²SCAN", "starting_structure": "a calculated one from the Open Quantum Materials Database"}, "values": {"plasma_frequency_eV": 3.55, "rms_fermi_velocity_1e5_m_per_s": 4.58, "resistivity_times_mean_free_path_1e-16_ohm_m2": 18.5, "lowest_plasma_frequency_eV": 2.85, "highest_plasma_frequency_eV": 4.01, "resistivity_times_mean_free_path_along_best_axis_1e-16_ohm_m2": 14.5, "resistivity_times_mean_free_path_along_worst_axis_1e-16_ohm_m2": 28.7}, "ground_state": {"method": "r²SCAN", "program": "dft", "energy_above_hull_meV_per_atom": 20, "magnetic_order": "none"}, "notes_on_the_results": {"notes": ["The plasma frequency is 4.01 eV along c, 3.70 along b and 2.85 normal to the bc plane, with a root mean square of 3.55. On their own k-mesh, these sums have 0.56 states per eV and atom at the Fermi level.", "The resistivity times λ is 14.5 × 10⁻¹⁶ Ω m² along c, 17.2 along b and 28.7 normal to the bc plane, with a harmonic mean of 18.5.", "The remaining notes are on the crystal's structure and ground state.", "Learned potentials relaxed some other structures of this formula and put them higher, and DFT didn't calculate them, so one may still be lower."]}, "run_times": {"this_property": ["r²SCAN single point with band energies, 8 runs (8 atoms, 240 k-points): from 13 s (bands at 112 k-points) to 44 s (bands at 1,080 k-points) on 16 vCPUs (AMD EPYC), summing to 3.8 min.", "BoltzTraP2, band interpolation and Boltzmann transport, 4 runs (8 atoms, 5 bands): from 3 s (112 irreducible k-points) to 23 s (2,160 irreducible k-points) on 4 vCPUs (AMD EPYC), summing to 36 s.", "Together these used 63 vCPU-minutes."]}}